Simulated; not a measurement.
{"material": "amorphous SiO₂/largely crystalline HfO₂ with an oxide layer of 75% P and 25% Ti", "family": "dipole layers between amorphous silica and largely crystalline hafnia", "design": {"dopant": "P", "codopant": "Ti", "share": 25}, "added_cations_1e14_per_cm2": {"P": 5.44, "Ti": 1.81}, "method": "Learned potentials made this structure. NEP89 quenched the two films, and PET-MAD relaxed them, and then, with every mass set to 25 u, melted the middle of the stack at 5000 K, held it at 3200 K for 4.5 ps, cooled it to 1400 K in 9 ps and then to 100 K, and relaxed it. r²SCAN at 500 eV (PAW, Γ point, dipole correction) then relaxed it for up to 12 steps, towards 0.12 eV/Å. Atoms tagged 0 stayed where the potentials put them, and those tagged 2 moved as one body. The undoped stacks' and crystalline oxides' values were calculated beforehand in the DFT code, with the same PAW files. A threshold shift is the vacuum step of a blank, which is the same stack with a layer of HfO₂, less this stack's. Each film's order is measured by the strongest Bragg peak of its outermost 12 cations, which is 1 in a perfect crystal. With only that many atoms, even a glass has a sizeable peak by chance. They are mostly atoms that are held during the melt, so either film can be less ordered nearer the layer. A cell counts only if a chain of bonds to oxygen joins the silica to the hafnia. By our own rule, a bond is within 1.25 times the sum of two covalent radii, or 3.1 Å for Ag, Cd, Hg, Tl, Pb, Bi and Po. This test wasn't applied to the blank's cells, or to those of the check against measurements. In trials with P alone, no chain of bonds joined the silica to the hafnia in 3 of 16 cells. The shift of such a cell is that of two separate faces with the oxide between them, and not of a bonded gate stack.", "check_against_measurements": "This method missed its check: for six elements, differences between mean shifts were 0.32 V off, where 0.25 was allowed and predicting no change gives 0.44. That supports a large change's direction, and not its size. The other quantities are unchecked. No measured shift was compared for P. Measured with Ti alone, in other stacks: about +0.25 V for 1 nm of its oxide (Maeng et al., Applied Physics Letters 96, 082905, 2010).", "limits": "There is no silicon channel, gate metal or fixed charge, and the layer was put at the interface by hand. The potentials have no explicit long-range electrostatics. PET-MAD's energies favour large dipoles more than r²SCAN's do, so it probably exaggerates differences between layers. The slab's free faces can set its gap. The melt's height is fixed by an assumed volume for each oxide, which the added thickness mostly repeats.", "zero_of_the_shifts": "The blank only adds HfO₂ to HfO₂, which should shift nothing, yet its vacuum step lies 0.26 ± 0.05 V from that of the stack with no layer, for an unknown cause. So the zero of these shifts is unsure by about that much, and those from the blank were mostly more negative than the measured ones.", "threshold_shift_of_all_cells_V": {"mean": -0.419, "standard_error": 0.09, "cells": 112, "mean_from_the_stack_with_no_layer": -0.178}, "r2SCAN": {"vacuum_step_hafnia_less_silica_eV": -1.936, "slab_gap_eV": 3.096, "highest_filled_state_shares": {"Si": 0.0, "O": 0.94, "Hf": 0.01, "Ti": 0.0, "P": 0.05}, "lowest_empty_state_shares": {"Si": 0.0, "O": 0.2, "Hf": 0.06, "Ti": 0.74, "P": 0.01}, "threshold_shift_V": -0.146, "largest_force_left_eV_per_angstrom": 0.082, "dopants": {"P": {"effective_coordination_number": 3.88, "oxygen_bond_angstrom": 1.537, "share_of_its_oxygens_on_Si": 0.13, "share_of_its_oxygens_on_Hf": 0.61}, "Ti": {"effective_coordination_number": 4.04, "oxygen_bond_angstrom": 1.863, "share_of_its_oxygens_on_Si": 0.1, "share_of_its_oxygens_on_Hf": 0.6}}, "strongest_Bragg_peak_of_the_outermost": {"Hf": 1.0, "Si": 0.5}, "fewest_bonds_to_cut_to_part_the_films": 1, "Si_O_Si_bridges": 46, "oxygens_on_one_Si": 4, "O_O_bonds": 0}, "structure_from_the_learned_potentials": {"cell_angstrom": [10.5, 10.5, 30.0], "elements": "Si Si Si O O Si O Si O O O O O Si O Si O Si O O O Si O O Si O O O O O Si Si Si O Si Si O Si O O O O Si O Si O O O O O Si Si O O O Si Si O O O Si O O Si O O O O O O O O Hf O O O Hf O O O O O O O O O O O Hf Hf O O O O Hf O Hf Hf Hf Hf Hf O O O O Hf O Hf O Hf Hf O O O O Hf O O Hf O Hf Hf Hf O O Hf Hf O Hf Hf O O O O Hf O O O O O O O O O O O O Ti O O P O O O O Ti O P O O O O O O P O O P P O P", "tags": "100000100111101010100010000011111100110000011010001111111110111101101000122212212212222111111221112121211212122211211122211221112212212111221221111111111111111111111111111", "positions_angstrom": [[4.471, 6.369, 11.861], [4.351, 6.326, 8.803], [2.448, 8.462, 7.954], [2.838, 4.144, 6.114], [7.627, 9.33, 5.256], [5.653, 1.527, 7.703], [5.24, 0.7, 8.99], [7.677, 0.293, 5.95], [6.146, 0.677, 6.384], [7.114, 9.127, 16.26], [7.752, 7.675, 12.272], [3.945, 6.469, 10.338], [4.13, 7.77, 12.625], [7.079, 5.138, 6.056], [7.571, 9.932, 11.05], [1.261, 4.443, 6.364], [2.244, 4.32, 10.253], [0.442, 7.311, 6.304], [4.534, 9.354, 10.666], [1.574, 8.473, 6.57], [0.241, 3.421, 5.562], [9.214, 2.897, 5.879], [8.715, 5.2, 12.117], [8.537, 1.519, 5.22], [8.112, 7.9, 5.886], [5.745, 7.101, 8.644], [7.882, 7.853, 7.507], [10.353, 6.924, 7.755], [10.161, 3.818, 10.366], [10.033, 10.017, 11.799], [0.091, 7.573, 9.233], [9.078, 10.042, 10.459], [7.602, 6.247, 11.565], [0.388, 6.209, 10.052], [7.291, 6.694, 8.496], [4.309, 4.074, 6.792], [5.861, 9.59, 12.986], [7.333, 9.203, 12.488], [3.362, 9.729, 8.302], [4.557, 2.524, 7.105], [8.149, 4.062, 5.495], [8.451, 0.153, 7.368], [8.473, 1.536, 8.237], [9.482, 8.658, 9.699], [4.003, 10.411, 9.581], [7.405, 5.312, 7.648], [1.449, 8.442, 9.223], [3.285, 7.091, 7.868], [7.002, 2.208, 8.306], [9.685, 7.836, 5.452], [4.427, 9.328, 12.286], [9.979, 4.189, 11.962], [7.897, 6.418, 9.96], [3.533, 5.26, 12.538], [9.715, 2.915, 12.949], [0.452, 1.947, 13.373], [2.748, 1.294, 11.806], [9.132, 0.936, 9.626], [1.164, 1.433, 12.016], [4.376, 4.826, 8.227], [2.506, 4.22, 11.867], [6.032, 5.874, 11.834], [3.28, 2.793, 12.117], [0.808, 4.683, 9.574], [0.984, 4.418, 7.983], [2.966, 0.931, 10.253], [3.438, 0.074, 12.686], [9.368, 2.627, 7.477], [10.258, 0.656, 14.058], [7.318, 6.586, 5.322], [1.026, 5.926, 5.726], [5.529, 4.662, 5.867], [3.779, 0.968, 19.423], [3.773, 6.399, 22.958], [6.26, 1.153, 24.717], [3.773, 9.898, 22.96], [6.494, 2.79, 20.588], [6.302, 6.399, 22.76], [1.055, 6.395, 22.781], [3.339, 6.448, 19.677], [6.259, 4.65, 24.714], [3.46, 1.145, 24.778], [10.47, 1.108, 21.159], [8.7, 8.147, 24.78], [1.014, 4.646, 24.737], [6.26, 8.156, 24.71], [9.029, 2.892, 22.966], [2.467, 8.356, 20.938], [6.715, 10.042, 20.651], [9.072, 8.03, 19.451], [8.455, 7.497, 17.574], [10.272, 4.517, 21.077], [2.746, 2.72, 19.165], [6.302, 9.906, 22.756], [2.311, 6.396, 24.361], [2.437, 0.971, 20.919], [3.967, 8.344, 19.43], [1.624, 6.517, 20.841], [10.147, 1.144, 23.26], [0.966, 9.41, 17.103], [7.552, 9.897, 24.345], [5.155, 8.092, 21.139], [1.056, 9.897, 22.78], [5.403, 4.69, 20.796], [8.313, 6.125, 19.918], [2.311, 2.895, 24.36], [7.676, 8.276, 20.925], [10.144, 4.644, 23.263], [10.401, 8.105, 21.178], [7.552, 6.397, 24.347], [2.311, 9.896, 24.361], [9.029, 9.895, 22.964], [10.035, 5.121, 17.492], [7.639, 1.249, 20.81], [6.304, 2.895, 22.758], [1.276, 2.716, 20.714], [5.27, 2.652, 18.616], [5.075, 1.297, 21.039], [7.552, 2.893, 24.346], [3.46, 8.146, 24.777], [4.891, 4.649, 23.241], [3.587, 4.539, 19.106], [6.494, 6.546, 20.711], [1.057, 2.89, 22.778], [3.775, 2.898, 22.962], [1.092, 9.917, 20.591], [8.064, 0.161, 17.159], [2.358, 4.548, 20.832], [4.89, 8.15, 23.239], [4.892, 1.148, 23.24], [9.222, 1.936, 17.266], [1.016, 8.148, 24.738], [8.698, 4.643, 24.778], [1.134, 2.68, 16.819], [10.145, 8.146, 23.263], [5.255, 9.97, 19.275], [2.645, 9.792, 18.881], [6.494, 1.53, 16.715], [1.016, 1.148, 24.738], [8.702, 1.143, 24.779], [0.073, 3.057, 19.038], [9.03, 6.396, 22.968], [3.458, 4.648, 24.776], [7.923, 3.651, 19.502], [8.049, 9.855, 18.962], [5.9, 7.167, 18.849], [6.339, 6.776, 16.379], [9.37, 4.647, 19.433], [2.055, 5.134, 17.808], [8.37, 7.212, 15.02], [0.122, 2.087, 17.817], [4.871, 5.264, 17.643], [0.399, 6.435, 19.214], [9.729, 9.883, 16.488], [1.679, 2.42, 14.33], [2.508, 1.872, 15.867], [4.062, 0.944, 17.317], [5.13, 2.054, 17.109], [0.248, 8.69, 13.857], [1.003, 7.276, 16.929], [2.03, 0.201, 15.922], [4.13, 7.715, 17.353], [1.013, 4.555, 12.474], [8.366, 9.778, 13.605], [5.268, 6.716, 17.48], [4.354, 2.926, 16.116], [0.219, 9.032, 18.939], [9.926, 9.787, 13.371], [7.718, 7.688, 16.228], [0.729, 0.802, 18.356], [0.783, 5.98, 17.71]]}, "structure_after_r2SCAN": {"cell_angstrom": [10.5, 10.5, 30.0], "elements": "Si Si Si O O Si O Si O O O O O Si O Si O Si O O O Si O O Si O O O O O Si Si Si O Si Si O Si O O O O Si O Si O O O O O Si Si O O O Si Si O O O Si O O Si O O O O O O O O Hf O O O Hf O O O O O O O O O O O Hf Hf O O O O Hf O Hf Hf Hf Hf Hf O O O O Hf O Hf O Hf Hf O O O O Hf O O Hf O Hf Hf Hf O O Hf Hf O Hf Hf O O O O Hf O O O O O O O O O O O O Ti O O P O O O O Ti O P O O O O O O P O O P P O P", "tags": "100000100111101010100010000011111100110000011010001111111110111101101000122212212212222111111221112121211212122211211122211221112212212111221221111111111111111111111111111", "positions_angstrom": [[4.374, 6.296, 11.844], [4.351, 6.326, 8.803], [2.448, 8.462, 7.954], [2.838, 4.144, 6.114], [7.627, 9.33, 5.256], [5.653, 1.527, 7.703], [5.16, 0.772, 9.015], [7.677, 0.293, 5.95], [6.146, 0.677, 6.384], [5.765, 9.434, 16.526], [7.563, 7.624, 12.311], [3.873, 6.43, 10.318], [4.037, 7.702, 12.594], [7.079, 5.138, 6.056], [7.478, 9.858, 11.035], [1.261, 4.443, 6.364], [2.167, 4.225, 10.294], [0.442, 7.311, 6.304], [4.426, 9.361, 10.661], [1.574, 8.473, 6.57], [0.241, 3.421, 5.562], [9.214, 2.897, 5.879], [8.63, 5.219, 12.109], [8.537, 1.519, 5.22], [8.112, 7.9, 5.886], [5.745, 7.101, 8.644], [7.882, 7.853, 7.507], [10.353, 6.924, 7.755], [10.063, 3.843, 10.303], [9.885, 9.883, 11.908], [0.095, 7.569, 9.239], [9.005, 9.994, 10.501], [7.488, 6.223, 11.55], [0.404, 6.204, 10.052], [7.291, 6.694, 8.496], [4.309, 4.074, 6.792], [5.689, 9.603, 12.95], [7.146, 9.159, 12.474], [3.362, 9.729, 8.302], [4.557, 2.524, 7.105], [8.149, 4.062, 5.495], [8.451, 0.153, 7.368], [8.473, 1.536, 8.237], [9.478, 8.645, 9.716], [3.926, 10.455, 9.596], [7.405, 5.312, 7.648], [1.448, 8.441, 9.222], [3.285, 7.091, 7.868], [7.002, 2.208, 8.306], [9.685, 7.836, 5.452], [4.27, 9.271, 12.272], [9.85, 4.172, 11.9], [7.869, 6.432, 9.97], [3.43, 5.197, 12.53], [9.47, 2.872, 12.792], [0.143, 1.933, 13.388], [2.581, 1.216, 11.88], [9.078, 0.897, 9.655], [1.005, 1.352, 12.152], [4.376, 4.826, 8.227], [2.383, 4.146, 11.912], [5.93, 5.782, 11.772], [3.091, 2.709, 12.259], [0.777, 4.67, 9.568], [0.984, 4.418, 7.983], [2.85, 0.923, 10.31], [3.225, -0.05, 12.708], [9.368, 2.627, 7.477], [9.893, 0.685, 14.068], [7.318, 6.586, 5.322], [1.026, 5.926, 5.726], [5.529, 4.662, 5.867], [2.379, 1.22, 19.78], [2.328, 6.636, 23.286], [4.815, 1.39, 25.045], [2.328, 10.135, 23.288], [5.088, 3.017, 20.945], [4.857, 6.636, 23.088], [-0.39, 6.632, 23.109], [1.922, 6.698, 20.02], [4.814, 4.887, 25.042], [2.015, 1.382, 25.106], [9.043, 1.352, 21.472], [7.255, 8.384, 25.108], [-0.431, 4.882, 25.065], [4.815, 8.392, 25.038], [7.584, 3.129, 23.294], [1.063, 8.616, 21.281], [5.327, 10.26, 20.989], [7.673, 8.259, 19.744], [7.056, 7.776, 17.846], [8.812, 4.704, 21.385], [1.36, 2.968, 19.49], [4.857, 10.143, 23.084], [0.866, 6.633, 24.689], [1.01, 1.225, 21.247], [2.565, 8.592, 19.771], [0.214, 6.783, 21.178], [8.702, 1.381, 23.589], [-0.343, 9.647, 17.437], [6.108, 10.134, 24.673], [3.754, 8.317, 21.473], [-0.389, 10.134, 23.108], [3.996, 4.936, 21.143], [6.896, 6.348, 20.198], [0.866, 3.131, 24.688], [6.286, 8.494, 21.247], [8.699, 4.88, 23.591], [8.985, 8.338, 21.496], [6.107, 6.634, 24.676], [0.866, 10.133, 24.689], [7.584, 10.132, 23.292], [8.618, 5.385, 17.803], [6.221, 1.475, 21.193], [4.859, 3.132, 23.086], [-0.156, 2.963, 21.02], [3.928, 2.891, 19.034], [3.647, 1.549, 21.394], [6.107, 3.13, 24.675], [2.015, 8.383, 25.105], [3.446, 4.885, 23.569], [2.18, 4.797, 19.437], [5.1, 6.78, 21.042], [-0.388, 3.127, 23.106], [2.33, 3.134, 23.29], [-0.325, 10.163, 20.916], [6.794, 0.389, 17.472], [0.919, 4.798, 21.153], [3.445, 8.387, 23.567], [3.447, 1.385, 23.569], [7.906, 2.188, 17.503], [-0.429, 8.384, 25.066], [7.253, 4.88, 25.106], [-0.19, 2.905, 17.001], [8.7, 8.383, 23.591], [3.849, 10.213, 19.648], [1.256, 10.044, 19.217], [5.222, 1.78, 17.174], [-0.429, 1.385, 25.066], [7.257, 1.38, 25.107], [-1.268, 3.316, 19.274], [7.585, 6.633, 23.296], [2.014, 4.885, 25.104], [6.522, 3.846, 19.827], [6.674, 10.099, 19.283], [4.508, 7.438, 19.186], [4.921, 7.085, 16.694], [7.949, 4.855, 19.724], [0.64, 5.358, 18.151], [6.94, 7.497, 15.278], [-1.189, 2.35, 18.039], [3.478, 5.542, 17.991], [-1.002, 6.668, 19.548], [8.449, 10.124, 16.742], [1.113, 2.518, 14.55], [1.346, 2.062, 16.288], [2.779, 1.213, 17.675], [3.865, 2.326, 17.523], [-0.077, 8.729, 14.16], [-0.38, 7.509, 17.278], [0.816, 0.407, 16.349], [2.725, 7.985, 17.701], [0.873, 4.482, 12.478], [8.104, 9.728, 13.641], [3.873, 6.994, 17.815], [3.133, 3.228, 16.549], [-1.182, 9.288, 19.258], [9.654, 9.765, 13.483], [6.316, 7.974, 16.499], [-0.608, 1.07, 18.622], [-0.622, 6.215, 18.041]]}, "notes_on_the_results": {"note": "This is one small cell. Its step scatters from cell to cell by 0.6 to 1.2 V, depending on the layer, so only the mean of many is a prediction. A state's shares are as the DFT code divides it among the atoms, and another division would give other shares. In 32 of the 112 cells in the mean, cutting 3 bonds or fewer would part the two films. The other 80 have a mean shift of −0.44 ± 0.11 V."}, "run_times": ["melt and quench of 2 cells with the learned potential PET-MAD, 64 runs (171 atoms): 2,286 to 6,537 s each on 4 vCPUs (AMD EPYC, Intel Xeon).", "r²SCAN relaxation, 127 runs (171 atoms): 95 to 1,172 s each on 16 vCPUs (AMD EPYC, Intel Xeon).", "HSE06 single point, 3 runs (171 atoms): 509 to 821 s each on 16 vCPUs (AMD EPYC, Intel Xeon)."]}